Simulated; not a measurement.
{"formula": "Ca(OH)Br", "space_group": "P6_3mc", "property": "band gap", "method": {"name": "HSE06, without phonons or spin–orbit coupling, but for the values that name the coupling", "program": "dft", "known_error": "In our tests on crystals other than halides to which it gave 4 to 6 eV, HSE06 missed 14 measured band gaps by 0.4 eV on average, nearly always too narrow, and 28 edges of absorption by as much, either way."}, "notes": ["The change that spin–orbit coupling makes to the gap is from HSE06 made self-consistent with it."], "values": {"band_gap_eV": 5.78, "gap_type": "direct", "valence_top_at": "Γ", "conduction_bottom_at": "Γ", "least_direct_gap_eV": 5.78, "band_gap_with_spin_orbit_eV": 5.6, "least_direct_gap_with_spin_orbit_eV": 5.6}, "structure": {"cell": {"a": 3.928, "c": 10.375}, "sites": [["Ca", "2b", "1/3", "2/3", 0], ["O", "2a", 0, 0, 0.0596], ["H", "2a", 0, 0, 0.1529], ["Br", "2b", "1/3", "2/3", 0.3094]], "relaxed_in": "r²SCAN", "starting_structure": "a calculated one from the Open Quantum Materials Database"}, "ground_state": {"method": "r²SCAN", "program": "dft", "energy_above_hull_meV_per_atom": 0, "band_gap_eV": 5.2, "magnetic_order": "none"}, "run_times": {"this_property": ["HSE06 single point with band energies (8 atoms, 50 k-points, bands at 1 k-point): 10 s on 16 vCPUs (AMD EPYC).", "r²SCAN+SOC single point with band energies (8 atoms, 50 k-points, with a search for the band edges over many further k-points): 6 s on 16 vCPUs (AMD EPYC).", "HSE06+SOC single point (8 atoms, 50 k-points): 27 s on 16 vCPUs (AMD EPYC).", "Together these used 11 vCPU-minutes."]}}